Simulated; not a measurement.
{"formula": "Ga3AlN4", "space_group": "Cm", "property": "point defect", "of": {"defect": "Ga on Al's site"}, "method": {"name": "DD-RSH-CAM supercell at one k-point, with the atoms held where r²SCAN left them after a search in PBEsol, and corrected for its size", "program": "VASP 6.6.1, with our DFT code for the band gap and the permittivities, and pydefect 0.10.1 for the correction", "known_error": "This sort of defect wasn't checked systematically, but donors' levels deeper than 0.1 eV were 0.4 eV from measured ones on average, and anion vacancies' 0.2 eV."}, "notes": ["Charges from +2 to −2 were calculated, in a supercell of 72 atoms whose images lie 9.5 Å apart. There, at one mean-value k-point, away from Γ, VASP relaxed 15 defect structures with PBEsol, and then, with r²SCAN, the best at each charge that the defect held. A relaxation stops, often at its first step in the second functional, once it is predicted to gain under 4 meV more in the first or 8 meV in the second, and that gain is counted. One that runs out of steps may have up to 50 meV left. The size correction (after Kumagai and Oba) uses a static permittivity of 9.0 to 10.1 by axis.", "An electron that might trap itself beside it wasn't sought. Only the nearest neighbours are listed, so longer bonds may be left out.", "The remaining notes are on the crystal's structure and ground state.", "The gap in r²SCAN is typically 20 to 30% too narrow, by our tests."], "caution": "Some of these results are doubtful; see the notes after them.", "values": {"host_band_gap_eV": 4.26, "stable_charges": [0], "transition_levels": []}, "structure": {"cell": {"a": 11.647, "b": 3.164, "c": 5.477, "beta": 118.05}, "sites": [["Ga", "2a", 0, 0, 0], ["Ga", "2a", 0.2487, 0, 0.5817], ["Ga", "2a", 0.498, 0, 0.4964], ["Al", "2a", 0.7482, 0, 0.0808], ["N", "2a", 0.1908, 0, 0.1837], ["N", "2a", 0.4379, 0, 0.7712], ["N", "2a", 0.6879, 0, 0.6937], ["N", "2a", 0.9332, 0, 0.2651]], "relaxed_in": "r²SCAN", "starting_structure": "an ordered model of a disordered alloy, made by putting other elements into a structure from the Materials Project or the Crystallography Open Database and relaxing it with the learned potential PET-OMat"}, "ground_state": {"method": "r²SCAN", "program": "our DFT code", "energy_above_hull_meV_per_atom": 4, "magnetic_order": "none"}, "notes_on_the_results": {"notes": ["VASP then ran DD-RSH-CAM on one of the defect's structures and on the perfect cell, with the atoms held. Those are the states that were stable in r²SCAN or might become so, and the hybrid hasn't tested any other charge. The valence-band top is the perfect cell's highest level, moved by r²SCAN's step from its k-point to the true top, and the gap of 4.3 eV is DD-RSH-CAM's by our DFT code. DD-RSH-CAM's share of exact exchange falls from 100% at short range to 20% at long range, which is the inverse of the crystal's electronic permittivity, and is half way between at 0.3 Å.", "The defect is neutral at every Fermi level, with no level found in the gap. No positive state was found to be stable in the gap. No negative state was found to be stable in the gap.", "Counting from the valence-band top, the study from r²SCAN's energies, in HSE06's gap of 3.7 eV, has no level in the gap.", "At a charge of 0, it has 4 N at 1.96 Å, where Al had 4 N at 1.90 Å.", "Another form of this crystal is 1 meV per atom lower, so this one may be unstable to a distortion that this supercell can't hold."]}, "run_times": {"this_property": ["Our DFT code, r²SCAN DFPT permittivity and Born charges with their ground state (8 atoms, 200 k-points, further k-points of its own for the field's response): 10 s on 16 vCPUs (AMD EPYC).", "Our DFT code, RPA@r²SCAN dielectric matrix at one q-point with its ground state (8 atoms, 6 k-points, 799 empty bands, 150 eV screening cutoff): 14 s on 4 vCPUs (AMD EPYC).", "Our DFT code, DD-RSH-CAM single point (8 atoms, 135 k-points): 35 s on 16 vCPUs (AMD EPYC).", "Our DFT code, r²SCAN single point (8 atoms, 120 k-points): 7 s on 4 vCPUs (AMD EPYC).", "Our DFT code, HSE06 single point (8 atoms, 135 k-points): 28 s on 16 vCPUs (AMD EPYC).", "Our DFT code, r²SCAN single point with band energies (8 atoms, 243 k-points, bands at 4 k-points): 7 s on 4 vCPUs (AMD EPYC).", "Our DFT code, r²SCAN DFPT Γ-point phonons, permittivity and Born charges with their ground state (8 atoms, 200 k-points, further k-points of its own for the field's response): 19 s on 16 vCPUs (AMD EPYC).", "pydefect, finite-size charge corrections, 15 runs: 2 to 4 s each on 4 vCPUs (Intel Xeon), summing to 36 s.", "Its runs, timed or not, include those on the perfect crystal, and the semilocal search for the defect's structures."]}}